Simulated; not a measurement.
{"formula": "BiGaTe", "space_group": "Cm", "property": "relaxed structure and formation energy", "method": {"name": "r²SCAN+rVV10", "program": "our DFT code", "known_error": "On layered crystals in our tests, it missed measured formation enthalpies by 0.08 eV per atom and volumes by 1.9% on average. Its competing phases and elements may have used any of our builds. Put on one zero, their energies agreed within 0.13 meV per atom in nine of ten, but about one magnetic run in fifty ended in another state."}, "notes": ["A learned potential took the relaxation's first steps, and DFT finished it. No distortion of lower symmetry was looked for, except any that an order of spins or orbitals brings, so the crystal may be unstable against one.", "The hull is built from a list of measured and predicted phases of these elements, in the same method. Most of those were relaxed by a learned potential and then loosely by DFT, which in a few left the potential's cell as it was.", "Without spin–orbit coupling, which lowers free atoms of Tl, Pb, Bi and Po, the cohesive energy is too high.", "A label such as Bi1 counts that element's sites, in the structure's order.", "The formation energy is relative to rhombohedral Bi, α-Ga and trigonal Te.", "Our list of phases has no other structure of this formula, so none was compared.", "Without spin–orbit coupling, the gap in r²SCAN+rVV10 of a compound of Pb, Bi or Po can be far wider than the real one, as it is in PbTe and Bi₂Te₃.", "With spin–orbit coupling a gap in r²SCAN+rVV10 is usually too narrow, so it needn't be nearer the real one than the gap without."], "caution": "Some of these results are doubtful; see the notes after them.", "structure": {"cell": {"a": 12.845, "b": 4.24, "c": 7.485, "beta": 114.08}, "sites": [["Bi", "2a", 0, 0, 0], ["Bi", "2a", 0.3316, 0, 0.7766], ["Ga", "2a", 0.103, 0, 0.7369], ["Ga", "2a", 0.3358, 0, 0.4128], ["Te", "2a", 0.5561, 0, 0.489], ["Te", "2a", 0.7542, 0, 0.1849]], "relaxed_in": "r²SCAN+rVV10", "before_relaxation": {"source": "a calculated one from the Alexandria database", "space_group": "Cm", "cell": {"a": 13.013, "b": 4.308, "c": 7.633, "beta": 114.45}, "sites": [["Bi", "2a", 0, 0, 0], ["Bi", "2a", 0.3319, 0, 0.7752], ["Ga", "2a", 0.102, 0, 0.737], ["Ga", "2a", 0.3355, 0, 0.4111], ["Te", "2a", 0.5567, 0, 0.4894], ["Te", "2a", 0.7525, 0, 0.1822]]}}, "values": {"formation_energy_eV_per_atom": -0.192, "energy_above_hull_meV_per_atom": 85, "cohesive_energy_eV_per_atom": 2.89, "band_gap_eV": 0.35, "gap_is_direct": false, "least_direct_gap_eV": 0.62, "density_g_per_cm3": 7.25, "volume_Å3_per_atom": 31.01, "magnetic_order": "none", "formation_energy_with_spin_orbit_eV_per_atom": -0.174, "band_gap_with_spin_orbit_eV": 0.0, "states_at_fermi_level_with_spin_orbit_per_eV_per_atom": null, "dimensions_of_bonding": 2, "is_polar": true, "nearest_neighbours_Å": {"Ga–Te": 2.65, "Bi–Ga": 2.74}, "neighbours": {"Bi1": "1 Ga at 2.78 Å, 2 Bi at 3.00 Å and 2 Te at 3.66 Å [3 more Te at 3.93 to 4.03 Å]", "Bi2": "2 Ga at 2.74 and 2.83 Å and 2 Bi at 3.00 Å", "Ga1": "2 Te at 2.72 Å and 2 Bi at 2.78 and 2.83 Å [GaTe₂Bi₂, with angles of 90, 103, 116 and 134°; 2 more Te at 3.77 Å]", "Ga2": "3 Te at 2.65 Å and 1 Bi at 2.74 Å [GaTe₃Bi tetrahedron, angles 104 to 118°]", "Te1": "3 Ga (1 at 2.65 and 2 at 2.72 Å) [TeGa₃ trigonal pyramid]", "Te2": "2 Ga at 2.65 Å (106° apart) and 2 Bi at 3.66 Å"}, "shortest_distances_of_other_pairs_Å": {"Ga–Ga": 3.92}, "lowest_mixture_of_other_formulas": [{"formula": "GaTe", "space_group": "C2/m", "share_of_atoms": 0.667, "formation_energy_eV_per_atom": -0.416, "structure_is_from": "the Materials Project"}, {"formula": "Bi", "share_of_atoms": 0.333}], "energy_above_that_mixture_meV_per_atom": 85}, "notes_on_the_results": {"notes": ["The values with spin–orbit coupling rest on a further run, with no atom moved. All the others leave it out. In our tests on six compounds, our DFT code and VASP differed by 0.01 eV per atom on average in the coupling's effect on the formation energy. Its states at the Fermi level have no value with spin–orbit coupling, since the mesh of k-points doesn't resolve so few.", "With a gap as narrow as this crystal's, r²SCAN+rVV10 can put the wrong valley lowest, as it does in Ge.", "Through its 2 Te, Ga1 shares corners with 4 Ga (Ga–Te–Ga 94 to 103°). Through its 3 Te, Ga2 shares corners with 4 Ga (Ga–Te–Ga 94 to 106°). That count leaves out Bi.", "The strongest bonds, judged by their lengths, form layers, and the shortest contact between those is Bi–Te at 3.66 Å.", "No moments survive from a start with parallel spins.", "The band gap is indirect, from a point near k = (0, 0.18, 0) to a point near k = (0.89, 0.37, −0.44). The least direct gap lies at a point near k = (0.69, 0, −0.11). Here k is in the reciprocal axes of the conventional cell.", "With spin–orbit coupling it has no gap, as the valence and conduction bands overlap by at least 0.04 eV."]}, "run_times": {"relaxation_and_ground_state": ["The learned potential PET-MAD, first guess at the structure, which DFT may not use (6 atoms): 14 s on 4 vCPUs (AMD EPYC).", "Our DFT code, r²SCAN+rVV10 single point, 2 runs (6 atoms): 13 s (72 k-points) and 19 s (60 k-points, spin-polarised) on 4 vCPUs (Intel Xeon).", "Our DFT code, r²SCAN+rVV10 relaxation, 2 runs (6 atoms): 11 s (108 k-points, 9 steps) and 11 s (200 k-points, 6 steps) on 16 vCPUs (AMD EPYC).", "Our DFT code, r²SCAN+rVV10 single point with band energies (6 atoms, 120 k-points, bands at 217 k-points): 11 s on 16 vCPUs (AMD EPYC).", "Our DFT code, r²SCAN+rVV10 single point with band energies, 3 runs (6 atoms, 120 k-points): from 23 s (bands at 17 k-points) to 38 s (bands at 73 k-points) on 4 vCPUs (Intel Xeon), summing to 88 s.", "Our DFT code, r²SCAN+rVV10+SOC single point with band energies (6 atoms, 72 k-points, bands at 13 k-points): 8 s on 16 vCPUs (AMD EPYC).", "Our DFT code, r²SCAN+rVV10+SOC single point with density of states (6 atoms, 108 k-points, 864-point k-mesh for the density of states): 33 s on 16 vCPUs (AMD EPYC).", "Together these used 29 vCPU-minutes."]}}